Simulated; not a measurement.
{"formula": "Rh3SeI7", "space_group": "P3m1", "property": "orbital make-up of the electronic states", "method": {"name": "r²SCAN+rVV10, with Löwdin's projections of the states", "program": "our DFT code", "known_error": "In our tests on 61 crystals, our DFT code and VASP agreed within 0.05 eV on a centre and 1 point on a share nine times in ten, but another choice of orbitals often changes a share by 10 to 60% of itself, and typically moves a centre by 0.1 eV, or by 0.3 for an early metal's d and 0.7 for a metal's p."}, "notes": ["Our DFT code projects the states on free atoms' orbitals, made orthogonal by Löwdin's method, and our own script averages over energy, so counts and shares are approximate.", "A shell's centre is the mean energy of the middle 80% of its filled states, over all its element's atoms, and its marks are the means around their 10% and 90% points. Its count includes its share of the bonds, so a formally empty shell has one too.", "Energies are from the valence-band top, and states are counted down to −12 eV, or −17 for Se 4p and I 5p. A shell may have gaps between its marks, so its centre is a mean and needn't be a level. Weight in a distant band can pull a mark far out, and the centre too.", "The shares of the highest filled and the lowest empty state are means over any states that are degenerate with them. Those within 0.3 eV can differ, since a flatter band nearby can outweigh that state.", "The rest of the states lies in shells that aren't named, such as most elements' outer s, or in no orbital, as between the atoms. Most metals' empty p shells aren't projected on, so their neighbours' counts and shares take in part of that weight.", "These states are calculated without spin–orbit coupling, which would split I 5p and Se 4p.", "The remaining notes are on the crystal's structure and ground state.", "With spin–orbit coupling a gap in r²SCAN+rVV10 is usually too narrow, so it needn't be nearer the real one than the gap without."], "caution": "The crystal's structure or ground state is in some doubt; see the notes after the results.", "values": {"filled_shells": {"Rh 4d": {"electrons_per_atom": 8.0, "centre_eV": -2.35, "lower_mark_eV": -4.4, "upper_mark_eV": -0.6}, "Se 4p": {"electrons_per_atom": 4.2, "centre_eV": -3.05, "lower_mark_eV": -4.9, "upper_mark_eV": -0.5}, "I 5p": {"electrons_per_atom": 5.1, "centre_eV": -2.69, "lower_mark_eV": -4.8, "upper_mark_eV": -0.4}}, "shares_within_0.3_eV_of_the_valence_band_top_percent": {"I 5p": 62, "Rh 4d": 30, "Se 4p": 6, "the rest": 1}, "shares_within_0.3_eV_of_the_conduction_band_bottom_percent": {"Rh 4d": 47, "I 5p": 40, "Se 4p": 6, "the rest": 7}, "shares_of_the_highest_filled_state_percent": {"I 5p": 52, "Rh 4d": 33, "Se 4p": 14, "the rest": 1}, "shares_of_the_lowest_empty_state_percent": {"Rh 4d": 51, "I 5p": 38, "Se 4p": 5, "the rest": 6}}, "structure": {"cell": {"a": 7.765, "c": 6.24}, "sites": [["Rh", "3d", 0.1618, 0.8382, 0], ["Se", "1a", 0, 0, 0.1906], ["I", "1b", "1/3", "2/3", 0.7679], ["I", "3d", 0.4974, 0.5026, 0.2393], ["I", "3d", 0.839, 0.161, 0.7545]], "relaxed_in": "r²SCAN+rVV10", "starting_structure": "a calculated one, made by putting other elements into a structure from the Materials Project or the Crystallography Open Database and relaxing it with the learned potential PET-OMat"}, "ground_state": {"method": "r²SCAN+rVV10", "program": "our DFT code", "energy_above_hull_meV_per_atom": 36, "magnetic_order": "none"}, "notes_on_the_results": {"notes": ["The remaining notes are on the crystal's structure and ground state.", "In our tests on compounds of Rh, Ir, Pd, Pt or Au with oxygen or a halogen, so narrow a gap in r²SCAN+rVV10 was typically 45 to 65% narrower than HSE06's, which may itself be too wide."]}, "run_times": {"this_property": ["Our DFT code, r²SCAN+rVV10 single point with density of states (11 atoms, 5×5×5 k-mesh, 9×9×9 k-mesh for the density of states): 58 s on 16 vCPUs (Intel Xeon)."]}}